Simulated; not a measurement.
{"material": "amorphous SiO₂/largely crystalline HfO₂ with an oxide layer of 50% Mo and 50% Ti", "family": "dipole layers between amorphous silica and largely crystalline hafnia", "design": {"dopant": "Mo", "codopant": "Ti", "share": 50}, "added_cations_1e14_per_cm2": {"Mo": 3.63, "Ti": 3.63}, "method": "Learned potentials made this structure. NEP89 quenched the two films, and PET-MAD relaxed them, and then, with every mass set to 25 u, melted the middle of the stack at 5000 K, held it at 3200 K for 4.5 ps, cooled it to 1400 K in 9 ps and then to 100 K, and relaxed it. r²SCAN at 500 eV (PAW, Γ point, dipole correction) then relaxed it for up to 12 steps, towards 0.12 eV/Å. Atoms tagged 0 stayed where the potentials put them, and those tagged 2 moved as one body. The undoped stacks' and crystalline oxides' values were calculated beforehand in the DFT code, with the same PAW files. A threshold shift is the vacuum step of a blank, which is the same stack with a layer of HfO₂, less this stack's.", "check_against_measurements": "This method missed its check: for six elements, differences between mean shifts were 0.32 V off, where 0.25 was allowed and predicting no change gives 0.44. That supports a large change's direction, and not its size. The other quantities are unchecked. No measured shift was compared for Mo. Measured with Ti alone, in other stacks: about +0.25 V for 1 nm of its oxide (Maeng et al., Applied Physics Letters 96, 082905, 2010).", "limits": "There is no silicon channel, gate metal or fixed charge, and the layer was put at the interface by hand. The potentials have no explicit long-range electrostatics. PET-MAD's energies favour large dipoles more than r²SCAN's do, so it probably exaggerates differences between layers. The slab's free faces can set its gap. The melt's height is fixed by an assumed volume for each oxide, which the added thickness mostly repeats.", "note": "This is one small glass. Its step scatters from glass to glass by 0.6 to 1.2 V, depending on the layer, so only the mean of many is a prediction. A state's shares are as the DFT code divides it among the atoms, and another division would give other shares.", "zero_of_the_shifts": "The blank only adds HfO₂ to HfO₂, which should shift nothing, yet its vacuum step lies 0.26 ± 0.05 V from that of the stack with no layer, for an unknown cause. So the zero of these shifts is unsure by about that much, and those from the blank were mostly more negative than the measured ones.", "threshold_shift_of_all_cells_V": {"mean": -0.268, "standard_error": 0.067, "cells": 127, "mean_from_the_stack_with_no_layer": -0.002}, "r2SCAN": {"vacuum_step_hafnia_less_silica_eV": -0.832, "slab_gap_eV": 1.814, "highest_filled_state_shares": {"Si": 0.0, "O": 0.95, "Hf": 0.05, "Mo": 0.0, "Ti": 0.0}, "lowest_empty_state_shares": {"Si": 0.0, "O": 0.37, "Hf": 0.01, "Mo": 0.56, "Ti": 0.06}, "threshold_shift_V": -0.641, "largest_force_left_eV_per_angstrom": 0.116, "dopants": {"Mo": {"effective_coordination_number": 3.93, "oxygen_bond_angstrom": 1.779, "share_of_its_oxygens_on_Si": 0.06, "share_of_its_oxygens_on_Hf": 0.31}, "Ti": {"effective_coordination_number": 4.21, "oxygen_bond_angstrom": 1.86, "share_of_its_oxygens_on_Si": 0.07, "share_of_its_oxygens_on_Hf": 0.33}}, "Si_O_Si_bridges": 47, "oxygens_on_one_Si": 2, "O_O_bonds": 0}, "structure_from_the_learned_potentials": {"cell_angstrom": [10.5, 10.5, 30.0], "elements": "Si Si O O O O O Si O O Si O O O Si O O O Si O O Si Si O O O O Si O O O O Si O Si O Si O Si O O O O O Si O Si Si Si O O Si Si O O O O O O Si O O O O O Si O Si Si O Si O O O O Hf O Hf Hf Hf O O O O O O Hf Hf Hf O O O Hf Hf Hf O O O O O Hf O O O O Hf Hf O O Hf O Hf O O O Hf Hf O O O Hf Hf O O Hf O Hf Hf O Hf O Hf O O O O O O O O O O O O O O O Mo Ti O Ti O Ti O O O O O Mo Ti O O O O O Mo Mo O O O O O", "tags": "0001110101000000110010010001101100011110110111111000000001011011000101102221221221121121121221121121222211112222121212121211112221221111111122221111111111111111111111111111", "positions_angstrom": [[7.484, 8.54, 6.263], [7.099, 0.85, 6.252], [1.597, 6.34, 5.921], [5.692, 0.637, 12.06], [5.439, 4.652, 12.12], [8.309, 0.504, 11.486], [4.735, 9.194, 8.93], [3.141, 8.113, 11.549], [6.748, 2.186, 5.385], [0.39, 0.612, 11.004], [2.865, 2.581, 6.388], [6.34, 3.605, 7.496], [8.898, 7.745, 6.31], [1.711, 3.65, 5.951], [1.023, 4.974, 6.562], [5.766, 0.5, 7.151], [2.807, 4.924, 12.315], [8.085, 4.744, 12.004], [5.43, 6.338, 6.027], [4.28, 2.982, 5.748], [6.861, 2.65, 10.947], [6.027, 9.98, 8.402], [9.657, 0.68, 8.082], [9.879, 2.93, 11.443], [5.428, 6.012, 7.642], [2.886, 7.628, 7.878], [1.308, 4.886, 8.164], [4.1, 5.166, 11.352], [1.532, 6.163, 10.375], [9.919, 5.189, 6.371], [6.595, 0.365, 9.606], [0.196, 5.25, 12.432], [6.574, 5.019, 8.279], [10.076, 2.051, 8.876], [5.82, 3.424, 5.955], [1.67, 2.854, 10.234], [6.873, 1.042, 11.035], [2.325, 2.474, 17.33], [1.581, 5.926, 11.983], [6.456, 7.503, 5.597], [3.777, 1.386, 10.403], [9.763, 5.045, 9.973], [7.07, 8.876, 7.811], [1.989, 7.422, 12.504], [6.746, 4.213, 11.268], [6.546, 4.97, 9.862], [9.594, 4.508, 11.492], [4.097, 0.608, 11.83], [9.558, 10.157, 10.868], [3.097, 2.569, 7.988], [2.08, 8.963, 5.792], [1.762, 10.338, 6.622], [2.645, 7.499, 6.273], [8.332, 1.097, 7.272], [2.472, 10.2, 8.066], [7.482, 9.965, 5.451], [10.321, 6.966, 8.321], [2.454, 8.671, 10.201], [4.007, 6.961, 5.584], [0.495, 5.792, 9.222], [3.724, 9.529, 12.129], [2.395, 1.121, 5.867], [9.408, 10.027, 9.235], [3.908, 4.133, 10.067], [0.201, 0.15, 6.951], [9.241, 6.435, 7.2], [7.943, 5.784, 7.891], [0.264, 2.105, 10.37], [3.154, 8.936, 8.8], [9.642, 8.843, 11.798], [3.158, 2.732, 9.619], [5.884, 4.93, 5.299], [5.556, 4.251, 22.684], [5.558, 7.751, 22.678], [8.083, 0.758, 22.879], [10.498, 7.827, 20.499], [8.08, 7.756, 22.876], [4.299, 0.751, 24.262], [5.225, 0.717, 20.615], [9.549, 4.253, 24.274], [2.829, 7.748, 22.869], [4.149, 9.443, 20.818], [4.178, 6.018, 20.857], [0.309, 0.764, 22.68], [6.573, 0.807, 19.193], [1.433, 5.899, 20.976], [4.301, 4.249, 24.267], [7.868, 2.552, 19.337], [2.727, 9.401, 19.332], [5.589, 2.503, 24.642], [6.702, 2.596, 21.029], [0.305, 4.251, 22.691], [9.549, 7.754, 24.263], [7.876, 6.02, 19.228], [10.46, 4.298, 20.498], [3.15, 2.497, 24.696], [1.431, 9.551, 20.956], [1.412, 2.535, 20.934], [0.341, 9.506, 24.625], [10.201, 2.007, 16.442], [1.718, 9.502, 23.158], [0.307, 7.75, 22.68], [2.833, 0.754, 22.871], [3.15, 9.499, 24.683], [9.383, 6.094, 20.638], [10.436, 0.787, 20.577], [5.307, 4.263, 20.581], [0.27, 7.236, 16.313], [8.4, 6.009, 24.695], [9.553, 0.755, 24.265], [5.56, 0.761, 22.682], [1.713, 2.501, 23.17], [1.849, 0.844, 15.308], [5.589, 9.502, 24.629], [2.738, 5.67, 17.156], [6.965, 6.004, 23.167], [2.772, 2.451, 19.435], [8.081, 4.254, 22.888], [9.098, 4.262, 18.943], [3.151, 6.004, 24.693], [5.321, 7.738, 20.578], [6.968, 9.506, 23.166], [4.194, 2.484, 20.889], [9.377, 9.528, 20.825], [7.836, 9.626, 19.38], [9.389, 2.572, 20.819], [4.298, 7.748, 24.257], [1.713, 5.998, 23.17], [8.402, 9.505, 24.694], [2.765, 6.059, 19.403], [0.34, 6.006, 24.641], [6.965, 2.505, 23.172], [10.316, 9.808, 16.835], [7.482, 2.43, 17.206], [3.751, 0.716, 19.113], [0.265, 4.653, 16.22], [6.724, 5.977, 21.015], [6.646, 9.501, 21.06], [6.699, 7.733, 19.146], [1.415, 7.704, 19.101], [8.401, 2.504, 24.701], [5.589, 6.003, 24.634], [0.341, 2.501, 24.644], [2.83, 4.25, 22.885], [2.887, 7.575, 15.324], [6.606, 4.36, 19.041], [3.354, 1.532, 12.978], [1.806, 4.23, 16.927], [9.675, 8.426, 13.636], [4.153, 6.831, 11.186], [0.892, 0.661, 17.084], [3.774, 4.216, 19.141], [9.319, 5.789, 15.603], [0.82, 9.04, 14.321], [2.303, 9.575, 17.157], [9.402, 6.672, 14.044], [1.224, 0.744, 18.935], [8.244, 6.554, 16.813], [8.546, 2.477, 15.824], [8.839, 8.515, 16.808], [3.899, 7.725, 19.01], [8.633, 8.976, 14.909], [9.064, 0.83, 19.06], [2.538, 3.666, 15.126], [1.276, 4.306, 18.801], [3.102, 1.963, 14.767], [1.548, 8.423, 15.874], [7.586, 9.521, 17.331], [8.488, 4.18, 15.133], [4.541, 1.663, 15.566], [9.193, 7.984, 18.787], [8.009, 1.419, 14.631]]}, "structure_after_r2SCAN": {"cell_angstrom": [10.5, 10.5, 30.0], "elements": "Si Si O O O O O Si O O Si O O O Si O O O Si O O Si Si O O O O Si O O O O Si O Si O Si O Si O O O O O Si O Si Si Si O O Si Si O O O O O O Si O O O O O Si O Si Si O Si O O O O Hf O Hf Hf Hf O O O O O O Hf Hf Hf O O O Hf Hf Hf O O O O O Hf O O O O Hf Hf O O Hf O Hf O O O Hf Hf O O O Hf Hf O O Hf O Hf Hf O Hf O Hf O O O O O O O O O O O O O O O Mo Ti O Ti O Ti O O O O O Mo Ti O O O O O Mo Mo O O O O O", "tags": "0001110101000000110010010001101100011110110111111000000001011011000101102221221221121121121221121121222211112222121212121211112221221111111122221111111111111111111111111111", "positions_angstrom": [[7.484, 8.54, 6.263], [7.099, 0.85, 6.252], [1.597, 6.34, 5.921], [5.712, 0.648, 12.054], [5.437, 4.643, 12.11], [8.33, 0.508, 11.48], [4.735, 9.194, 8.93], [3.148, 8.142, 11.567], [6.748, 2.186, 5.385], [0.411, 0.625, 10.982], [2.865, 2.581, 6.388], [6.34, 3.605, 7.496], [8.898, 7.745, 6.31], [1.711, 3.65, 5.951], [1.023, 4.974, 6.562], [5.766, 0.5, 7.151], [2.803, 4.939, 12.296], [8.09, 4.744, 12.0], [5.43, 6.338, 6.027], [4.28, 2.982, 5.748], [6.883, 2.652, 10.931], [6.027, 9.98, 8.402], [9.657, 0.68, 8.082], [9.906, 2.937, 11.452], [5.428, 6.012, 7.642], [2.886, 7.628, 7.878], [1.308, 4.886, 8.164], [4.103, 5.182, 11.348], [1.516, 6.195, 10.381], [9.919, 5.189, 6.371], [6.606, 0.359, 9.603], [0.2, 5.258, 12.44], [6.574, 5.019, 8.279], [10.076, 2.051, 8.876], [5.82, 3.424, 5.955], [1.683, 2.868, 10.226], [6.892, 1.045, 11.029], [2.344, 2.774, 17.275], [1.576, 5.95, 11.986], [6.456, 7.503, 5.597], [3.802, 1.403, 10.384], [9.774, 5.034, 9.974], [7.07, 8.876, 7.811], [1.996, 7.442, 12.519], [6.752, 4.211, 11.266], [6.546, 4.969, 9.859], [9.603, 4.513, 11.499], [4.116, 0.653, 11.829], [9.581, 10.172, 10.852], [3.097, 2.569, 7.988], [2.08, 8.963, 5.792], [1.762, 10.338, 6.622], [2.645, 7.499, 6.273], [8.332, 1.097, 7.272], [2.472, 10.2, 8.066], [7.482, 9.965, 5.451], [10.321, 6.966, 8.321], [2.464, 8.676, 10.206], [4.007, 6.961, 5.584], [0.495, 5.794, 9.224], [3.716, 9.577, 12.127], [2.395, 1.121, 5.867], [9.411, 10.027, 9.225], [3.909, 4.154, 10.054], [0.201, 0.15, 6.951], [9.241, 6.435, 7.2], [7.943, 5.784, 7.891], [0.278, 2.119, 10.364], [3.154, 8.936, 8.8], [9.704, 8.862, 11.767], [3.17, 2.746, 9.615], [5.884, 4.93, 5.299], [5.468, 4.621, 22.617], [5.47, 8.121, 22.611], [7.996, 1.128, 22.811], [10.452, 8.192, 20.428], [7.993, 8.126, 22.808], [4.211, 1.121, 24.194], [5.173, 1.069, 20.548], [9.461, 4.623, 24.206], [2.741, 8.118, 22.802], [4.091, 9.79, 20.771], [4.121, 6.377, 20.782], [0.221, 1.134, 22.613], [6.528, 1.155, 19.123], [1.372, 6.239, 20.888], [4.213, 4.619, 24.2], [7.815, 2.899, 19.279], [2.7, 9.751, 19.281], [5.501, 2.873, 24.574], [6.63, 2.948, 20.956], [0.217, 4.621, 22.623], [9.462, 8.124, 24.195], [7.833, 6.357, 19.145], [10.414, 4.651, 20.424], [3.062, 2.867, 24.629], [1.36, 9.925, 20.878], [1.337, 2.899, 20.871], [0.253, 9.876, 24.557], [10.147, 2.266, 16.366], [1.63, 9.872, 23.09], [0.219, 8.12, 22.613], [2.745, 1.124, 22.804], [3.063, 9.869, 24.615], [9.332, 6.459, 20.545], [10.374, 1.144, 20.512], [5.251, 4.616, 20.516], [0.329, 7.52, 16.31], [8.312, 6.379, 24.628], [9.465, 1.125, 24.198], [5.472, 1.131, 22.615], [1.626, 2.871, 23.103], [1.837, 1.187, 15.238], [5.501, 9.872, 24.562], [2.793, 5.996, 17.113], [6.878, 6.374, 23.1], [2.724, 2.795, 19.398], [7.993, 4.624, 22.82], [9.073, 4.608, 18.857], [3.063, 6.374, 24.626], [5.288, 8.094, 20.502], [6.88, 9.876, 23.098], [4.126, 2.836, 20.842], [9.31, 9.884, 20.76], [7.794, 9.985, 19.3], [9.32, 2.935, 20.755], [4.21, 8.118, 24.19], [1.625, 6.368, 23.102], [8.314, 9.875, 24.626], [2.734, 6.417, 19.331], [0.252, 6.376, 24.574], [6.877, 2.875, 23.105], [10.357, 10.093, 16.744], [7.425, 2.731, 17.153], [3.706, 1.067, 19.062], [0.375, 4.893, 16.081], [6.66, 6.338, 20.935], [6.585, 9.862, 20.978], [6.693, 8.094, 19.072], [1.396, 8.06, 19.04], [8.314, 2.874, 24.634], [5.501, 6.373, 24.566], [0.253, 2.871, 24.577], [2.742, 4.62, 22.817], [2.959, 7.888, 15.343], [6.568, 4.71, 18.978], [3.416, 1.652, 12.941], [1.901, 4.531, 16.854], [9.792, 8.578, 13.625], [4.159, 6.852, 11.203], [0.894, 0.986, 17.016], [3.732, 4.553, 19.085], [9.386, 6.044, 15.621], [0.914, 9.298, 14.276], [2.33, 9.929, 17.107], [9.536, 6.823, 14.023], [1.171, 1.112, 18.862], [8.293, 6.85, 16.799], [8.489, 2.755, 15.774], [8.867, 8.831, 16.766], [3.881, 8.083, 18.939], [8.695, 9.161, 14.828], [9.022, 1.188, 18.99], [2.717, 3.958, 15.075], [1.249, 4.618, 18.689], [3.162, 2.216, 14.702], [1.598, 8.717, 15.862], [7.622, 9.88, 17.228], [8.489, 4.472, 15.146], [4.559, 1.823, 15.532], [9.206, 8.38, 18.706], [7.908, 1.751, 14.554]]}, "run_times": ["melt and quench of 2 cells with the learned potential PET-MAD, 64 runs (172 atoms): 2,129 to 6,232 s each on 4 vCPUs (AMD EPYC, Intel Xeon).", "r²SCAN relaxation, 128 runs (172 atoms): 163 to 1,168 s each on 16 vCPUs (AMD EPYC, Intel Xeon).", "HSE06 single point, 4 runs (172 atoms): 788 to 1,011 s each on 16 vCPUs (AMD EPYC)."]}